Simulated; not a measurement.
{"subject": "SnO₂ with Ti on 3.12% of the Sn sites (8.6×10²⁰ cm⁻³)", "series": ["Dopants on 3.12% of the Sn sites of SnO₂ (8.6×10²⁰ cm⁻³)", "Ti on Sn in SnO₂"], "host": {"name": "SnO₂", "space_group": "P4_2/mnm", "conventional_vectors_ang": {"a": [4.759, 0.0, 0.0], "b": [0.0, 4.759, 0.0], "c": [0.0, 0.0, 3.201]}, "about": "Its lattice was relaxed beforehand in our DFT code, with r²SCAN.", "conduction_edge_at": "Γ", "valence_edge_at": "Γ"}, "cell": {"about": "One neutral dopant in a periodic cell with the undoped lattice, so the dopants form an ordered array, all of them substitutional, with no pairs, clusters or compensating defects. It doesn't show whether so much can be dissolved, or how much of it would be active in a real sample. In particular, one neutral dopant can't form a negative DX centre by taking another's electron.", "formula": "Sn31O64Ti", "nearest_dopants_apart_ang": 11.5, "vectors_ang": [[9.519, 0.0, 6.402], [0.0, 9.519, 6.402], [-9.519, 0.0, 6.402]]}, "structure": {"method": "r²SCAN in VASP 6.6.1 (our patched build), on a k-mesh of 3×3×3, through Γ, with our own optimiser. PBEsol first relaxed 6 starts with no symmetry in a cell of 72 atoms: the dopant on its site, with its neighbours moved out or in, with a bond broken in either of two ways, and shaken. r²SCAN then relaxed the lowest few there, each with the symmetry that it nearly had, and the best once more with no symmetry and a bond stretched. The lowest, and up to three others that might be lower at this concentration, were then relaxed in this cell. A form with less symmetry is taken only if it's lower by about 0.03 eV. In r²SCAN, a dopant whose valence differs from the replaced atom's began with a moment, and unless one is given lost it, or was lower without it. A hybrid's own relaxation, which wasn't run, might trap a carrier that this leaves free.", "site": "Sn site, beside 6 O", "point_group": "mmm", "keeps_the_site's_symmetry": true, "dopant's_move_ang": 0.0, "bonds_ang": ["O 1.984", "O 1.984", "O 1.984", "O 1.984", "O 2.002", "O 2.002"], "the_replaced_atom's_bonds_ang": ["O 2.058", "O 2.058", "O 2.067", "O 2.067", "O 2.067", "O 2.067"], "atoms_near_the_dopant_ang": ["Ti 0.000 0.000 0.000", "O 0.903 -0.903 -1.518", "O 0.903 -0.903 1.518", "O -0.903 0.903 -1.518", "O -0.903 0.903 1.518", "O 1.416 1.416 0.000", "O -1.416 -1.416 0.000", "Sn 0.000 0.000 3.167", "Sn 0.000 0.000 -3.167", "O 1.469 -3.324 0.000", "O 3.324 -1.469 0.000", "O -3.324 1.469 0.000", "O -1.469 3.324 0.000", "Sn 2.365 2.365 1.588", "Sn -2.365 -2.365 1.588", "Sn 2.365 2.365 -1.588", "Sn -2.365 -2.365 -1.588", "Sn 2.370 -2.370 -1.592", "Sn 2.370 -2.370 1.592", "Sn -2.370 2.370 -1.592", "Sn -2.370 2.370 1.592", "O 1.448 1.448 3.190", "O -1.448 -1.448 3.191", "O 1.448 1.448 -3.190", "O -1.448 -1.448 -3.190"]}, "lattice_strain": {"method": "r²SCAN in VASP 6.6.1 (our patched build): the doped cell's stress, less the undoped cell's and corrected for the plane waves' cutoff and the forces left on its atoms, over the host's stiffness. This is the strain that would free the cell, to first order, averaged over the dopant's orientations. It includes the free carriers' own effect. The bands below are at the undoped lattice, and the gap's further change is the undoped host's under this strain, in r²SCAN.", "known_error": "Against measured lattices, for 17 dopants in Si, Ge, diamond, GaAs, GaSb and two oxides, the median error in the strain over the dopants' density was 0.25 Å³, or 9%, with every sign right, which passed our check. In those oxides, Nb's in SrTiO₃ was 1% too large, and Sn's in In₂O₃ 37% too small. It has no layered host.", "mean_linear_strain_percent": -0.139, "by_axis_percent": {"across c": -0.104, "along c": -0.208}, "linear_strain_over_the_dopants'_density_ang3": -1.61, "gap's_further_change_eV": 0.051}, "bands": {"method": "Each method is a self-consistent run in VASP 6.6.1 (our patched build) on the structure above, with a Gaussian smearing of 0.08 eV and no spin–orbit coupling. Our own script unfolds its orbitals by projecting them on the host's Bloch states. A doped cell's band edge is where most of the weight of the host's edge state has gone, so the dopant's own states may lie in the gap beyond it. Where the dopant splits degenerate states, an edge or valley is the mean of those that fold onto one k-point of the cell. Changes are from the same cell with no dopant, and an edge's own shift is against the mean potential at the cores of the host's atoms beyond the dopant's neighbours. A share on an atom is that of the weight within all the atoms' spheres. Carriers count as free where over half of their orbital (or 35%, if that gives a whole number of them) lies on the host's few states nearest the edge, or nearly all on its nearest dozen, and the edge itself holds some. Two filled orbitals that share one such state evenly count as one. The plane waves reach 430 eV, with the PAW files O_GW, Sn_d and Ti_sv. The array folds host states near the conduction edge onto each other, and the dopant's self-consistent potential mixes them. The scattering potential is the root-mean-square matrix element between those that first become nearly level, about 1.28 eV from the edge and 0.66 Å⁻¹ apart, times the cell's volume. Where a second band is nearly level at the same wavevector, the mean includes the element with it too, which may be zero by symmetry. In the Born approximation the rate of scattering between them goes as its square. It isn't a mobility, and says nothing of scattering between other states. It's left out where the dopant mixes them strongly with further levels. Levels are from the doped cell's valence edge, and their ranges are over the k-points that were run. The dopant's own are the states with over a quarter of their weight on it, within the energies that were looked at.", "known_error": "For 11 isovalent dopants in tetrahedral hosts and In₂O₃, HSE06's change of gap, with the lattice free, always had the measured sign, and a median error of 0.02 eV, or 18% (15 to 34% in the meta-GGAs). It missed our check on the differences between one host's dopants. In our tests on F in ZnO and Al in Si, a cutoff of 620 eV with finer grids moved the meta-GGAs' change of gap, Fermi level and mass by at most 1%. For Al in 54 atoms of Si, a finer k-mesh moved HSE06's by 3%, 1% and under 1%. The array's shape matters. For 147 dopants in two shapes of cell, scaled to one concentration, r²SCAN's change of gap differed by a median of 0.012 eV (28% of it), and for one in ten by over 0.04 eV, or more than its own size.", "HSE06, a screened hybrid": {"k_mesh": "2×2×2, shifted off Γ", "spin": "It was run without spin.", "outcome": "It gives no free carriers.", "undoped_gap_eV": 2.827, "gap_change_eV": 0.073, "conduction_edge": {"shift_eV": 0.107, "weight_kept_percent": 97, "on_the_dopant_percent": 0.5}, "valence_edge": {"shift_eV": 0.034, "weight_kept_percent": 98, "on_the_dopant_percent": 0.0}, "gap_between_the_cell's_filled_and_empty_bands_at_the_k_points_run_eV": 2.9, "conduction_band_at_the_level_that_one_electron_for_each_dopant_would_reach": {"slope_over_the_undoped_band's": 0.95, "with_only_the_seven_nearest_put_down_to_the_array": 0.95, "with_the_array's_own_slowing": 0.92, "weight_kept_percent": 93, "on_the_dopant_percent": 1.9, "mostly_in_its_shell": "d", "on_the_replaced_atom_when_undoped_percent": 1.8}, "dopant's_own_levels": [{"shell": "d", "lies": "in the conduction band", "mean_eV": 4.28, "range_eV": [4.25, 4.29], "filled_percent": 0, "on_the_dopant_percent": 80}, {"shell": "d", "lies": "in the conduction band", "mean_eV": 4.79, "range_eV": [4.58, 4.89], "filled_percent": 0, "on_the_dopant_percent": 78}], "energies_looked_at_eV": [-1.2, 6.4]}, "r²SCAN, a meta-GGA": {"k_mesh": "3×3×3, through Γ", "spin": "It was run without spin.", "outcome": "It gives no free carriers.", "undoped_gap_eV": 1.787, "gap_change_eV": 0.081, "conduction_edge": {"shift_eV": 0.108, "weight_kept_percent": 96, "on_the_dopant_percent": 0.6}, "valence_edge": {"shift_eV": 0.026, "weight_kept_percent": 99, "on_the_dopant_percent": 0.0}, "gap_between_the_cell's_filled_and_empty_bands_at_the_k_points_run_eV": 1.868, "scattering_potential_for_electrons_eV_ang3": 78.0, "dopant's_own_levels": [{"shell": "d", "lies": "in the conduction band", "mean_eV": 2.92, "range_eV": [2.84, 3.06], "filled_percent": 0, "on_the_dopant_percent": 79}, {"shell": "d", "lies": "in the conduction band", "mean_eV": 3.46, "range_eV": [3.34, 3.56], "filled_percent": 0, "on_the_dopant_percent": 73}, {"shell": "d", "lies": "in the conduction band", "mean_eV": 5.3, "range_eV": [5.13, 5.42], "filled_percent": 0, "on_the_dopant_percent": 37}], "energies_looked_at_eV": [-1.2, 5.4]}, "TASK, a meta-GGA made for band gaps": {"k_mesh": "3×3×3, through Γ", "spin": "It was run without spin.", "outcome": "It gives no free carriers.", "undoped_gap_eV": 2.652, "gap_change_eV": 0.079, "conduction_edge": {"shift_eV": 0.107, "weight_kept_percent": 96, "on_the_dopant_percent": 0.4}, "valence_edge": {"shift_eV": 0.028, "weight_kept_percent": 99, "on_the_dopant_percent": 0.0}, "gap_between_the_cell's_filled_and_empty_bands_at_the_k_points_run_eV": 2.731, "conduction_band_at_the_level_that_one_electron_for_each_dopant_would_reach": {"slope_over_the_undoped_band's": 0.95, "with_only_the_seven_nearest_put_down_to_the_array": 0.95, "with_the_array's_own_slowing": 0.93, "weight_kept_percent": 85, "on_the_dopant_percent": 6.9, "mostly_in_its_shell": "d", "on_the_replaced_atom_when_undoped_percent": 1.7}, "scattering_potential_for_electrons_eV_ang3": 100.0, "dopant's_own_levels": [{"shell": "d", "lies": "in the conduction band", "mean_eV": 3.41, "range_eV": [3.38, 3.42], "filled_percent": 0, "on_the_dopant_percent": 82}, {"shell": "d", "lies": "in the conduction band", "mean_eV": 3.84, "range_eV": [3.8, 3.87], "filled_percent": 0, "on_the_dopant_percent": 87}, {"shell": "d", "lies": "in the conduction band", "mean_eV": 5.58, "range_eV": [5.24, 5.91], "filled_percent": 0, "on_the_dopant_percent": 41}], "energies_looked_at_eV": [-1.2, 6.2]}, "LAK, a meta-GGA made for gaps and bonding": {"k_mesh": "3×3×3, through Γ", "spin": "It was run without spin.", "outcome": "It gives no free carriers.", "undoped_gap_eV": 2.192, "gap_change_eV": 0.071, "conduction_edge": {"shift_eV": 0.099, "weight_kept_percent": 96, "on_the_dopant_percent": 0.6}, "valence_edge": {"shift_eV": 0.028, "weight_kept_percent": 99, "on_the_dopant_percent": 0.0}, "gap_between_the_cell's_filled_and_empty_bands_at_the_k_points_run_eV": 2.264, "conduction_band_at_the_level_that_one_electron_for_each_dopant_would_reach": {"slope_over_the_undoped_band's": 0.97, "with_only_the_seven_nearest_put_down_to_the_array": 0.96, "with_the_array's_own_slowing": 0.94, "weight_kept_percent": 91, "on_the_dopant_percent": 3.9, "mostly_in_its_shell": "d", "on_the_replaced_atom_when_undoped_percent": 1.8}, "scattering_potential_for_electrons_eV_ang3": 65.0, "dopant's_own_levels": [{"shell": "d", "lies": "in the conduction band", "mean_eV": 3.11, "range_eV": [3.07, 3.13], "filled_percent": 0, "on_the_dopant_percent": 83}, {"shell": "d", "lies": "in the conduction band", "mean_eV": 3.63, "range_eV": [3.57, 3.68], "filled_percent": 0, "on_the_dopant_percent": 83}, {"shell": "d", "lies": "in the conduction band", "mean_eV": 5.51, "range_eV": [5.04, 5.67], "filled_percent": 0, "on_the_dopant_percent": 38}], "energies_looked_at_eV": [-1.2, 5.8]}, "agreement": "The methods agree on the number of free carriers. At the undoped lattice the gap widens in HSE06, r²SCAN, TASK and LAK."}, "run_times": ["PBEsol relaxation of a doped cell in VASP, 6 runs (72 atoms): 306 to 1,135 s each on 8 vCPUs (AMD EPYC, Intel Xeon).", "r²SCAN relaxation of a doped cell in VASP, 4 runs (72 to 96 atoms): 1,638 to 2,327 s each on 32 vCPUs (AMD EPYC).", "r²SCAN bands of the doped cell in VASP (96 atoms): 586 s on 32 vCPUs (AMD EPYC).", "r²SCAN bands of the undoped cell in VASP (96 atoms): 685 s on 32 vCPUs (AMD EPYC).", "TASK bands of the doped cell in VASP (96 atoms): 2,441 s on 32 vCPUs (AMD EPYC).", "TASK bands of the undoped cell in VASP (96 atoms): 937 s on 32 vCPUs (AMD EPYC).", "LAK bands of the doped cell in VASP (96 atoms): 1,294 s on 32 vCPUs (Intel Xeon).", "LAK bands of the undoped cell in VASP (96 atoms): 694 s on 32 vCPUs (AMD EPYC).", "HSE06 bands of the doped cell in VASP (96 atoms): 15,403 s on 32 vCPUs (AMD EPYC).", "HSE06 bands of the undoped cell in VASP (96 atoms): 11,004 s on 32 vCPUs (AMD EPYC).", "r²SCAN stress of the doped cell in VASP (96 atoms): 978 s on 32 vCPUs (AMD EPYC).", "r²SCAN stress of the undoped cell in VASP (96 atoms): 1,261 s on 32 vCPUs (AMD EPYC)."]}